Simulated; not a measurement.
{"formula": "BiMnS2Cl", "space_group": "Pnma", "property": "band gap", "method": {"name": "HSE06, without phonons or spin–orbit coupling, but for the values that name the coupling", "program": "dft", "known_error": "In our tests on 44 magnetic insulators of 3d metals, HSE06 missed the measured gap, mostly an edge of absorption, by 0.7 eV on average, and was usually too wide."}, "notes": ["Whether the gap is direct is judged in the zone of the magnetic cell, which is twice as large as the crystal's primitive cell and folds its bands.", "Excitations within a partly filled d shell can absorb light far below this gap.", "That is with the moments along c, and is only an estimate, since a magnet's band edges may be other states in the two methods.", "The remaining notes are on the crystal's structure and ground state.", "r²SCAN can choose the wrong magnetic order, or give one to a crystal that really has none."], "caution": "The crystal's structure or ground state is in some doubt; see the notes after the results.", "values": {"band_gap_eV": 2.72, "gap_type": "indirect", "least_direct_gap_eV": 2.89, "band_gap_with_spin_orbit_eV": 2.04}, "structure": {"cell": {"a": 9.417, "b": 3.889, "c": 12.356}, "sites": [["Bi", "4c", 0.1997, 0.25, 0.0316], ["Mn", "4c", 0.4988, 0.25, 0.7589], ["S", "4c", 0.252, 0.25, 0.6782], ["S", "4c", 0.447, 0.25, 0.3835], ["Cl", "4c", 0.0612, 0.25, 0.3858]], "relaxed_in": "r²SCAN", "starting_structure": "a measured one from the Crystallography Open Database"}, "ground_state": {"method": "r²SCAN", "program": "dft", "energy_above_hull_meV_per_atom": 0, "band_gap_eV": 2.01, "band_gap_with_spin_orbit_eV": 1.33, "magnetic_order": "antiferromagnetic"}, "notes_on_the_results": {"notes": ["The gap with spin–orbit coupling is HSE06's, less the 0.68 eV that the coupling takes from the gap in r²SCAN on this structure.", "The remaining notes are on the crystal's structure and ground state.", "The ground state's band edges weren't searched for again with spin–orbit coupling, so its gap with that may be too wide."]}, "run_times": {"this_property": ["HSE06 single point with band energies (40 atoms, 12 k-points, bands at 7 k-points, spin-polarised): 2.4 min on 32 vCPUs (AMD EPYC)."]}}